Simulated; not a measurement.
{"formula": "KAg2PuCl6", "space_group": "R-3", "property": "effective masses", "method": {"name": "r²SCAN+rVV10 without spin–orbit coupling or phonons, as the bare bands' conductivity masses, averaged over each edge's carriers at 300 K", "program": "The DFT code and BoltzTraP2 26.3.1"}, "notes": ["A carrier's mass is the harmonic mean over directions.", "The distance to the next band is the least at one k-point, among the states within 0.1 eV of the edge.", "The masses are averaged over magnetic domains.", "A density-of-states mass is that of one band with both spins which would hold as many carriers.", "The moments are held in their order, which a real crystal may have lost at 300 K. Another order, even of nearly the same energy, can halve or double a heavy mass.", "Values are capped at 50 mₑ. A heavier mass is only rough, and the interpolation's noise can make it far too light.", "In reality an actinide's 5f bands are much changed by spin–orbit coupling and by correlation, which are left out, so the figures for any edge that is made of them are only a rough guide.", "Coordinates of k are in the reciprocal axes of the conventional cell.", "The remaining notes are on the crystal's structure and ground state.", "A partly filled 5f shell has several states in r²SCAN, and a calculation can end in one that is up to 0.1 eV per atom above the lowest, with another gap and another ranking of the magnetic orders.", "r²SCAN puts the filled 5f levels of plutonium too high and the empty ones too low, so the real gap may be much wider than r²SCAN's, as it was by 1.5 to 2 eV in our tests of three dioxides.", "With spin–orbit coupling a gap in r²SCAN+rVV10 is usually too narrow, so it needn't be nearer the real one than the gap without.", "r²SCAN+rVV10 can choose the wrong magnetic order, or give one to a crystal that really has none."], "caution": "Some of these results are doubtful; see the notes after them.", "values": {"electron_mass_mₑ": 49, "electron_masses_by_direction_mₑ": {"in the ab plane": "over 50", "along c": 43}, "electron_density_of_states_mass_mₑ": 17, "effective_density_of_conduction_states_at_300_K_per_cm3": 1.8e+21, "conduction_bottom_at": "near k = (0.14, 0.25, 0.46)", "distance_to_the_next_conduction_band_of_its_spin_eV": 0.0, "distance_to_the_conduction_bottom_of_the_other_spin_eV": 1.46, "hole_mass_mₑ": "over 50", "hole_masses_by_direction_mₑ": {"in the ab plane": "over 50", "along c": "over 50"}, "hole_density_of_states_mass_mₑ": 22, "effective_density_of_valence_states_at_300_K_per_cm3": 2.6e+21, "valence_top_at": "zone-boundary point k = (0.5, 0, 0.5)", "distance_to_the_next_valence_band_of_its_spin_eV": 0.14, "distance_to_the_valence_top_of_the_other_spin_eV": 1.34}, "structure": {"cell": {"a": 7.058, "c": 19.591}, "sites": [["K", "3a", 0, 0, 0], ["Ag", "6c", 0, 0, 0.3194], ["Pu", "3b", 0, 0, 0.5], ["Cl", "18f", 0.0151, 0.3755, 0.0818]], "relaxed_in": "r²SCAN+rVV10", "starting_structure": "a calculated one from the Alexandria database"}, "ground_state": {"method": "r²SCAN+rVV10", "program": "dft", "energy_above_hull_meV_per_atom": 71, "magnetic_order": "ferromagnetic", "kind_of_order_is_decided_in_this_method": false}, "notes_on_the_results": {"notes": ["The conduction band comes within 0.02 eV of its bottom at the zone-boundary point k = (0.5, 0, 0.5) too.", "Electrons, whose edge lies at a point near k = (0.14, 0.25, 0.46): 53 mₑ in the ab plane and 43.2 along c, with a harmonic mean of 49.2. Their band comes within 0.02 eV of that edge at the zone-boundary point k = (0.5, 0, 0.5), where the gap counts as direct. Their density-of-states mass, that of one band with both spins which would hold as many carriers as all their valleys do, is 17.3 mₑ. At the edge's own wavevector, the next band of its spin lies 0.06 eV higher. Among the states within 0.1 eV of the edge, that vertical distance falls to zero. The other spin's edge lies about 1.46 eV higher.", "Holes, whose edge lies at the zone-boundary point k = (0.5, 0, 0.5): 590 mₑ in the ab plane and 1400 along c, with a harmonic mean of 730. Their density-of-states mass, that of one band with both spins which would hold as many carriers as all their valleys do, is 22.0 mₑ. At the edge's own wavevector, the next band of its spin lies 0.16 eV lower. Among the states within 0.1 eV of the edge, that vertical distance falls to about 0.14 eV. The other spin's edge lies about 1.34 eV lower.", "HSE06 puts the conduction bottom at zone-boundary point k = (0, 0.5, 1), so the electrons' masses may differ from these.", "HSE06 puts the valence top at zone-boundary point k = (0, 0.5, 1), so the holes' masses may differ from these.", "The gap of these bands, 1.08 eV, is well under HSE06's, 3.52, so their edges may be other states than the real ones, or have other shapes.", "The remaining notes are on the crystal's structure and ground state.", "The crystal's relaxation moved far from the starting structure.", "The crystal's relaxation began in space group R3 with 10 atoms in the primitive cell, and ended within 0.03 Å of the higher symmetry of space group R-3.", "The ground state's moments on plutonium are the spins alone, without the orbital moments that spin–orbit coupling brings. The real moments on plutonium, and their order, may be quite different, or they may vanish.", "The magnetic order is undecided, since the lowest states are too close to rank with confidence.", "A distortion to a lower symmetry strains the crystal by up to 0.5% and shifts atoms by up to 0.01 Å, which is averaged out in the structure that is given."], "on_the_method": {"known_error": "We have no test on magnets or on bands as narrow as its electrons' and holes', whose masses depend strongly on the functional, and whose real carriers often hop as small polarons."}}, "run_times": {"this_property": ["r²SCAN+rVV10 single point with band energies, 5 runs (10 atoms, 168 k-points, spin-polarised): from 2.5 min (bands at 1 k-point) to 3.5 min (bands at 320 k-points) on 16 vCPUs (AMD EPYC), summing to 15 min.", "BoltzTraP2, band interpolation and Boltzmann transport (10 atoms, 5 bands, 112 irreducible k-points): 4 s on 4 vCPUs (AMD EPYC).", "Together these used 4.0 vCPU-hours."]}}